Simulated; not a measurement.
{"formula": "CoZn15", "space_group": "P-6m2", "property": "plasma frequency and Fermi velocity", "method": {"name": "r²SCAN", "program": "The DFT code and BoltzTraP2 26.3.1", "known_error": "In our tests on 28 metals, its plasma frequencies missed the measured ones by 13% in the median and were mostly too high, most of all in the magnets Fe and FeSn, at 1.7 and 2.6 times the measured."}, "notes": ["BoltzTraP2 interpolated the bands from 3600 irreducible k-points. The sums over the Fermi surface are at 300 K, without spin–orbit coupling. The plasma frequency is Drude's, unscreened. All electrons are taken to have one mean free path λ, which isn't calculated. Correlations that make electrons heavier are left out.", "These are the figures of the magnetic order that is given, and can change much with that order.", "The remaining notes are on the crystal's structure and ground state.", "r²SCAN puts the magnetic metals Cr, Fe and Co too low in energy beside many of their compounds, so one that has been made can seem unstable, most of all where that element is among its competing phases.", "r²SCAN can give a metal moments that are too large, or that the real one lacks, and can choose the wrong order."], "caution": "The crystal's structure or ground state is in some doubt; see the notes after the results.", "structure": {"cell": {"a": 5.44, "c": 8.536}, "sites": [["Co", "1a", 0, 0, 0], ["Zn", "1b", 0, 0, 0.5], ["Zn", "2h", "1/3", "2/3", 0.2553], ["Zn", "3j", 0.4977, 0.5023, 0], ["Zn", "3k", 0.5022, 0.4978, 0.5], ["Zn", "6n", 0.8364, 0.1636, 0.2432]], "relaxed_in": "r²SCAN", "starting_structure": "a calculated one from the Alexandria database"}, "values": {"plasma_frequency_eV": 5.78, "rms_fermi_velocity_1e5_m_per_s": 8.61, "resistivity_times_mean_free_path_1e-16_ohm_m2": 14.7, "lowest_plasma_frequency_eV": 5.76, "highest_plasma_frequency_eV": 5.81, "resistivity_times_mean_free_path_along_best_axis_1e-16_ohm_m2": 14.6, "resistivity_times_mean_free_path_along_worst_axis_1e-16_ohm_m2": 14.8, "spin_polarisation_of_current_percent": 43}, "ground_state": {"method": "r²SCAN", "program": "dft", "energy_above_hull_meV_per_atom": 35, "magnetic_order": "ferromagnetic", "kind_of_order_is_decided_in_this_method": false}, "notes_on_the_results": {"notes": ["The plasma frequency is 5.76 eV in the ab plane and 5.81 along c, with a root mean square of 5.78.", "The resistivity times λ is 14.6 × 10⁻¹⁶ Ω m² in the ab plane and 14.8 along c, with a harmonic mean of 14.7.", "The mean plasma frequency is 4.89 eV for the majority spin and 3.07 eV for the minority spin, which add in squares. In these sums the two spins have 0.09 and 0.14 states per eV and atom, with root-mean-square velocities of 11.7 and 5.86 × 10⁵ m/s. With one relaxation time, the current's spin polarisation is 43%, in favour of the majority spin.", "The remaining notes are on the crystal's structure and ground state.", "The magnetic order is undecided, since the lowest states are too close to rank with confidence."]}, "run_times": {"this_property": ["r²SCAN single point with band energies, 16 runs (16 atoms, 1,152 k-points, spin-polarised): from 56 s (bands at 48 k-points) to 3.5 min (bands at 488 k-points) on 16 vCPUs (AMD EPYC), summing to 34 min.", "BoltzTraP2, band interpolation and Boltzmann transport, 5 runs (16 atoms): from 25 s (15 bands, 48 irreducible k-points) to 42 s (17 bands, 1,368 irreducible k-points) on 4 vCPUs (AMD EPYC), summing to 2.5 min.", "BoltzTraP2, band interpolation and Boltzmann transport (16 atoms, 17 bands, 3,600 irreducible k-points): 1.7 min on 32 vCPUs (Intel Xeon).", "Together these used 10 vCPU-hours."]}}